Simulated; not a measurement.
{"formula": "MgRh6GeAs3", "space_group": "P-6m2", "property": "plasma frequency and Fermi velocity", "method": {"name": "r²SCAN", "program": "The DFT code and BoltzTraP2 26.3.1", "known_error": "In our tests on 28 metals, its plasma frequencies missed the measured ones by 13% in the median and were mostly too high, most of all in the magnets Fe and FeSn, at 1.7 and 2.6 times the measured."}, "notes": ["BoltzTraP2 interpolated the bands from 703 irreducible k-points. The sums over the Fermi surface are at 300 K, without spin–orbit coupling. The plasma frequency is Drude's, unscreened. All electrons are taken to have one mean free path λ, which isn't calculated. Correlations that make electrons heavier are left out."], "structure": {"cell": {"a": 7.287, "c": 3.612}, "sites": [["Mg", "1a", 0, 0, 0], ["Rh", "3j", 0.5358, 0.4642, 0], ["Rh", "3k", 0.1933, 0.8067, 0.5], ["Ge", "1c", "1/3", "2/3", 0], ["As", "3k", 0.8127, 0.1873, 0.5]], "relaxed_in": "r²SCAN", "starting_structure": "a calculated one, made by putting other elements into a structure from the Materials Project or the Crystallography Open Database and relaxing it with the learned potential PET-OMat"}, "values": {"plasma_frequency_eV": 2.99, "rms_fermi_velocity_1e5_m_per_s": 3.43, "resistivity_times_mean_free_path_1e-16_ohm_m2": 20.6, "lowest_plasma_frequency_eV": 2.95, "highest_plasma_frequency_eV": 3.05, "resistivity_times_mean_free_path_along_best_axis_1e-16_ohm_m2": 19.2, "resistivity_times_mean_free_path_along_worst_axis_1e-16_ohm_m2": 21.3}, "ground_state": {"method": "r²SCAN", "program": "dft", "energy_above_hull_meV_per_atom": 3, "magnetic_order": "none"}, "notes_on_the_results": {"notes": ["The plasma frequency is 2.95 eV in the ab plane and 3.05 along c, with a root mean square of 2.99. On their own k-mesh, these sums have 0.44 states per eV and atom at the Fermi level.", "The resistivity times λ is 21.3 × 10⁻¹⁶ Ω m² in the ab plane and 19.2 along c, with a harmonic mean of 20.6."]}, "run_times": {"this_property": ["r²SCAN single point with band energies (11 atoms, 396 k-points, bands at 56 k-points): 25 s on 4 vCPUs (AMD EPYC).", "r²SCAN single point with band energies, 6 runs (11 atoms, 396 k-points): from 14 s (bands at 120 k-points) to 32 s (bands at 703 k-points) on 16 vCPUs (AMD EPYC), summing to 2.5 min.", "BoltzTraP2, band interpolation and Boltzmann transport, 4 runs (11 atoms, 5 bands): from 3 s (56 irreducible k-points) to 6 s (703 irreducible k-points) on 4 vCPUs (AMD EPYC), summing to 15 s.", "Together these used 43 vCPU-minutes."]}}